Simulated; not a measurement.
{"formula": "HfNi8", "space_group": "I4/mmm", "property": "magnetic ground state among collinear orders", "method": {"name": "r²SCAN", "program": "dft", "known_error": "On metals of V to Ni other than oxides and halides in our tests, it told rightly whether a magnet has a net moment or is an antiferromagnet in 82 of 96, made strong magnets' net moments 14% too large on average, and gave moments to 13 of 22 that have no magnetic order. Its competing phases and elements may have used any of our builds. Put on one zero, their energies agreed within 0.13 meV per atom in nine of ten, but about one magnetic run in fifty ended in another state."}, "notes": ["The moments are spins alone, and a site's is that within a sphere whose radius is about 0.4 of its atom's shortest bond.", "A label such as Ni1 counts that element's sites, in the structure's order.", "The values with spin–orbit coupling rest on a further run, with no atom moved and the spins started along c. All the others leave it out.", "Moments that are too large can reverse the polarisation's sign, as they do in iron.", "In our tests r²SCAN made most magnetic metals' net moments too large, a few by over half. A weak moment can be several times too large, and even a large one may not be real."], "caution": "Some of these results are doubtful; see the notes after them.", "structure": {"cell": {"a": 7.596, "c": 3.578}, "sites": [["Hf", "2a", 0, 0, 0], ["Ni", "8h", 0.3264, 0.3264, 0], ["Ni", "8i", 0.3398, 0, 0]], "relaxed_in": "r²SCAN", "starting_structure": "a calculated one from the Alexandria database"}, "values": {"magnetic_order": "ferromagnetic", "kind_of_order_is_decided_in_this_method": true, "net_moment_μB_per_formula_unit": 3.44, "magnetisation_T": 0.39, "site_moments_μB": {"Hf": -0.11, "Ni1": 0.46, "Ni2": 0.56}, "spin_polarisation_at_fermi_level_percent": -70, "with_spin_orbit": {"sizes_of_spin_moments_μB": {"Ni": {"from": 0.44, "to": 0.55}}, "net_spin_moment_μB_per_formula_unit": 3.32}, "without_it_on_the_same_k_points": {"sizes_of_spin_moments_μB": {"Ni": {"from": 0.44, "to": 0.55}}, "net_spin_moment_μB_per_formula_unit": 3.34}, "list_of_orders": [{"order": "parallel spins", "energy_meV_per_magnetic_atom": 0}, {"order": "spins opposed in none of the Ni2–Ni2 pairs at 2.43 Å and all at 3.65 Å (0.5 μB on only half of the Ni)", "energy_meV_per_magnetic_atom": 26}, {"order": "spins opposed in all of the Ni1–Ni1 pairs at 2.43 Å, none of the Ni2–Ni2 pairs at 2.43 Å, none of the Ni1–Ni1 pairs at 2.64 Å and none of the Ni2–Ni2 pairs at 3.65 Å (0.3 μB on Ni)", "energy_meV_per_magnetic_atom": 27}]}, "ground_state": {"method": "r²SCAN", "program": "dft", "energy_above_hull_meV_per_atom": 69}, "notes_on_the_results": {"notes": ["By their coarse meshes of k-points, the list's energies can be several meV off.", "The polarisation is averaged over about 0.1 eV, and is negative since it favours the minority spin.", "This is the lowest state found from 11 collinear starts. The list's distances and energies, per Ni, are from rougher runs with fewer k-points, on the structure relaxed from parallel spins. With the two compared states relaxed and with the full k-points, the best other state lies 25 meV per Ni higher. The list leaves out further states, from +30 up."]}}